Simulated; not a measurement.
{"formula": "V7Ni6", "space_group": "R-3m", "property": "magnetocrystalline anisotropy and orbital moments", "method": {"name": "r²SCAN with spin–orbit coupling, in the projected form, by second variation, summed by tetrahedra", "program": "dft", "known_error": "On 20 ferromagnetic metals in our tests, given their measured structures and orders, it had the measured easy direction for 16 and the anisotropy constant within a factor of two for 10, but another order can reverse its sign. r²SCAN has no unique form for spins that can tilt. On 60 random magnets with small cells, in the DFT code but with smearing, older PAW data and coarser k-meshes, the spin–orbit part in its multicollinear form, which we trust less, differed from the projected form's by a median of 21%, and had the other sign for 6. In the projected form, second variation came within 10% of self-consistent runs for 56 of the 58 of those that had both."}, "notes": ["In the calculated order, spins are opposed in all of the V2–V2 pairs at 2.70 Å and in all of the V3–V3 pairs at 2.81 Å. An element's sites are numbered as they come in the structure. The real crystal's pattern can be another.", "The anisotropy is for 0 K, and includes the dipolar energy. We haven't tested the orbital moments against measurements.", "The remaining notes are on the crystal's structure and ground state.", "r²SCAN can give a metal moments that are too large, or that the real one lacks, and can choose the wrong order.", "r²SCAN's large moments on V made several metals' volumes over 5% too large in our tests."], "values": {"anisotropy_constant_MJ_per_m3": 0.29, "anisotropy_energy_meV_per_magnetic_atom": 0.072, "easy_axis": "c", "direction_is_clear_of_the_k_point_error": true, "orbital_moments_μB": {"spins along c": {"V2": -0.015, "V3": -0.016, "V4": -0.007, "Ni": 0.011}, "spins along a": {"V2": -0.008, "V3": -0.015, "V4": -0.006, "Ni": 0.008}}}, "structure": {"cell": {"a": 4.665, "c": 25.034}, "sites": [["V", "3a", 0, 0, 0], ["V", "6c", 0, 0, 0.1639], ["V", "6c", 0, 0, 0.349], ["V", "6c", 0, 0, 0.4541], ["Ni", "18h", 0.1646, 0.8354, 0.7446]], "relaxed_in": "r²SCAN", "starting_structure": "a calculated one from the Open Quantum Materials Database"}, "ground_state": {"method": "r²SCAN", "program": "dft", "energy_above_hull_meV_per_atom": 27, "magnetic_order": "antiferromagnetic"}, "notes_on_the_results": {"notes": ["Spin–orbit coupling is added to the collinear state by second variation. In r²SCAN the spin moments within atomic spheres are V2 ±1.16, V3 ±1.51, V4 ±0.11, Ni ±0.20 μB.", "The easy axis is c. Spins at right angles to it, along a, cost 0.072 meV per magnetic atom more, so K = 0.293 MJ/m³, to within about 0.084 from the k-points and how they are summed.", "In meV per magnetic atom, the energy along a less that along c is made of +0.056 from spin–orbit coupling in second variation with smearing, +0.012 from removing the smearing and +0.004 from the dipolar fields between the atoms (without a sample's shape). Half the change in each element's spin–orbit energy is V +0.019, Ni +0.038. That splits what two elements cause together equally between them, and would add up to the first part if second order were exact.", "Orbital moments are means over a site's atoms, projected on orthogonalised (Löwdin) atomic orbitals, in second variation, and positive where parallel to the atom's spin.", "The dipolar part is summed over the spin density of the run without spin–orbit coupling. It leaves out each atom's field on itself, taking an atom to be all the points that lie nearest to it. With touching spheres as the atoms, it would be +0.003 meV per magnetic atom, in place of +0.004.", "In its projected form, r²SCAN sees the spin density only along the direction that is being tested, so a tilt of the spins away from that direction has no exchange field.", "The finest k-mesh has 2,048 points. The directions' energies are summed on it by tetrahedra, which have no smearing but converge more slowly with the k-mesh. The density, the spin and orbital moments and the elements' shares have a Gaussian smearing of 0.1 eV. The PAW data and the cutoff, of 528 eV, are the defaults of the DFT code."]}, "run_times": {"this_property": ["r²SCAN single point (13 atoms, 256 k-points, spin-polarised): 90 s on 4 vCPUs (Intel Xeon).", "NumPy and SciPy, dipolar sum over the spin density: 11 s on 4 vCPUs (Intel Xeon).", "r²SCAN single point with force-theorem magnetic anisotropy, continued from the converged state (13 atoms, 256 k-points, 2,048-point k-mesh for the non-self-consistent bands, spin-polarised): 16 min on 4 vCPUs (Intel Xeon).", "Together these used 73 vCPU-minutes."]}}